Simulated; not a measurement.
{"formula": "Bi4Se3S3", "space_group": "Pmc2_1", "property": "refractive index and optical absorption", "method": {"name": "r²SCAN with spin–orbit coupling, by independent particles, with the shift that would give HSE06's gap without the coupling, and without excitons, local fields or phonons", "program": "dft", "known_error": "In our tests it missed 15 measured gaps of compounds of Tl, Pb or Bi by 0.4 eV on average, mostly too low, and eight refractive indices were 4% too high."}, "notes": ["Each transition is smeared by 0.1 eV, which limits how well an onset is placed.", "Local fields would lower the index and the absorption most for light polarised perpendicular to its layers. In our tests on four layered semiconductors, that index less the one within the layers was 0.2 to 0.6 too high, so a large birefringence may be half the real one, and a small one many times too small or of the wrong sign.", "The remaining notes are on the crystal's structure and ground state.", "Without spin–orbit coupling, the gap in r²SCAN+rVV10 of a compound of Pb, Bi or Po can be far wider than the real one, as it is in PbTe and Bi₂Te₃.", "With spin–orbit coupling a gap in r²SCAN+rVV10 is usually too narrow, so it needn't be nearer the real one than the gap without."], "values": {"refractive_index_at_long_wavelengths": 3.93, "electronic_permittivity": 15.4, "refractive_index_at_589_nm": 5.07, "refractive_index_at_589_nm_by_polarisation": {"along a": 5.34, "along b": 5.18, "along c": 4.71}, "birefringence_at_long_wavelengths": 0.432, "birefringence_at_589_nm": 0.632, "abbe_number": null, "onset_of_direct_absorption_at_1_per_μm_eV": 1.27, "onset_above_band_gap_eV": 0.12, "onset_of_direct_absorption_at_10_per_μm_eV": 1.65, "direct_absorption_at_589_nm_per_μm": 33, "efficiency_of_an_ideal_solar_cell_0.5_μm_thick_by_direct_absorption_percent": 29.8}, "structure": {"cell": {"a": 4.062, "b": 11.312, "c": 11.572}, "sites": [["Bi", "2a", 0, 0.0877, 0], ["Bi", "2a", 0, 0.2911, 0.3265], ["Bi", "2b", 0.5, 0.2114, 0.6505], ["Bi", "2b", 0.5, 0.4215, 0.9702], ["Se", "2a", 0, 0.0469, 0.7099], ["Se", "2a", 0, 0.3846, 0.5433], ["Se", "2b", 0.5, 0.1177, 0.4337], ["S", "2a", 0, 0.3075, 0.8651], ["S", "2b", 0.5, 0.1991, 0.1063], ["S", "2b", 0.5, 0.4456, 0.2738]], "relaxed_in": "r²SCAN+rVV10", "starting_structure": "a calculated one from the Materials Project"}, "ground_state": {"method": "r²SCAN+rVV10", "program": "dft", "energy_above_hull_meV_per_atom": 11, "magnetic_order": "none"}, "notes_on_the_results": {"notes": ["Every transition is moved up by 0.27 eV, which without the coupling would make the least direct gap 1.68 eV, as in HSE06. The coupling narrows r²SCAN's least direct gap by 0.53 eV, to 0.88 eV, which the shift makes 1.15 eV. It narrows r²SCAN's band gap by 0.54 eV, and the same change turns the 1.68 eV in HSE06 into 1.15 eV.", "Some polarisation reaches 1 per μm at 1.21 eV, and at 1.38 eV all of them do, a spread of 0.17 eV. By axis, it is first reached at 1.38 eV along a, 1.21 eV along b and 1.28 eV along c.", "Up to 8 eV, the mean ε₂, smoothed, has a peak of 21 at 2.6 eV.", "Light of 589 nm lies above the direct gap, so the index there is the real part of a complex one, which we haven't tested and which can change fast with the wavelength. The mean index doesn't rise from 656 nm to 486, where it is 5.05 and 4.50, so it has no Abbe number.", "Sunlight (AM1.5G) offers 42.6 mA/cm² above the band gap of 1.15 eV, of which a film 500 nm thick on a mirror, with no reflection at its front, absorbs 38.0. With only the radiative loss of a perfect absorber with that gap, a film's efficiency would be 29.8%.", "Without the coupling, by the same functional and shift, absorption would reach 1 per μm at 1.86 eV, which is 0.18 eV above its band gap of 1.68 eV; the spread between polarisations would be 0.28 eV; at 589 nm the absorption would be 5.8 per μm and the index 4.90; a film's efficiency would be 24.5%."]}, "run_times": {"this_property": ["r²SCAN single point, 2 runs (20 atoms): 25 s (20 k-points) and 49 s (84 k-points) on 4 vCPUs (AMD EPYC).", "r²SCAN single point with band energies, 2 runs (20 atoms, 20 k-points): 19 s (bands at 18 k-points) and 28 s (bands at 59 k-points) on 16 vCPUs (AMD EPYC).", "r²SCAN single point with band energies (20 atoms, 20 k-points, bands at 7 k-points): 31 s on 4 vCPUs (AMD EPYC).", "HSE06 single point with band energies (20 atoms, 32 k-points, bands at 3 k-points): 68 s on 32 vCPUs (AMD EPYC).", "r²SCAN+SOC single point with band energies (20 atoms, 20 k-points, with a search for the band edges over many further k-points): 61 s on 16 vCPUs (AMD EPYC).", "r²SCAN+SOC single point with independent-particle optics (20 atoms, 108 k-points, 864-point k-mesh for the optics, 192 empty bands): 87 min on 32 vCPUs (AMD EPYC).", "r²SCAN single point with independent-particle optics (20 atoms, 108 k-points, 864-point k-mesh for the optics, 96 empty bands): 11 min on 16 vCPUs (AMD EPYC).", "r²SCAN single point with independent-particle optics (20 atoms, 32 k-points, 96 empty bands): 23 min on 4 vCPUs (AMD EPYC).", "Together these used 52 vCPU-hours."]}}